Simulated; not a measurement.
{"fragment": "Zn(C2H5)(hfac)", "formula": "ZnC7H6O2F6", "abbreviations": {"hfac": "hexafluoroacetylacetonate, C5HO2F6"}, "face": "Cu(111)", "about": "Part of a network of reactions for the thermal atomic layer deposition of Cu on itself. The slab was cut from the crystal at rev-vdW-DF2's lattice (a = 3.608 Å), and is 6.2 Å thick, with its lowest 50% of atoms held. In rev-vdW-DF2's tests of this slab with Cl, CO and an adatom, a finer k-mesh than the energies' moved an energy of adsorption by up to 0.02 eV (1.4%), a wider cell (where the site was the same) by 0.03 eV (2.2%), and more held layers by 0.04 eV (3.0%), where the percentages are of those energies' mean size.", "method": "Plane-wave PAW DFT. rev-vdW-DF2 made the structures and vibrations, from starts that learned potentials proposed, and r²SCAN+rVV10, optB88-vdW and RPBE are single points on those structures. optB88-vdW is close kin to rev-vdW-DF2, so their agreement shows little, and RPBE has no dispersion, so it binds large fragments too weakly. A star marks what is adsorbed. Each fragment is alone in its cell on a clean face, where a film that grows is crowded and rough. Energies are electronic, with no zero-point energy unless they say so. The slab is Cu100, with its lowest 50 atoms held, in a cell of 1.41 nm² by 25 Å, with a dipole correction. Its k-mesh is 2×2 shifted for structures and 3×3 shifted for energies, which are extrapolated from a Gaussian smearing of 0.2 eV. Each energy had a search for lower electronic states. rev-vdW-DF2's also tested for a magnet, and the other methods have spin only where it found one. Free molecules and solids were relaxed in rev-vdW-DF2 too, in cells and meshes of their own, and each method has one cutoff for them and the slab. Atoms count as bonded within 1.22 times the sum of their covalent radii plus 0.1 Å, and hollows of different stacking aren't told apart. Wavenumbers are with the slab held still, so by the reduced mass the stretch of a bond to one of its atoms is too low, by up to about half where that atom is much the lighter.", "search": "The learned potential PET-MAD relaxed 112 starts, which were made by docking it at random sites. It then tried 96 changes to the lowest. Another learned potential relaxed 144 more starts. DFT relaxed 4 of the proposed structures.", "known_errors": ["Against 9 binding energies of H, O and small molecules on Ru, Rh and Ir, derived from measurements, the mean absolute error was 0.33 eV (29% of the mean size) in rev-vdW-DF2, 0.49 (43%) in r²SCAN+rVV10, 0.33 (29%) in optB88-vdW and 0.29 (25%) in RPBE. In rev-vdW-DF2, all of them were too strong. RPBE's error is mostly that of NH₃ and two alkanes, which it binds too weakly or not at all. In rev-vdW-DF2, 7 differences between them of over 0.2 eV (0.61 on average) were 25% off, and 100% had the right sign. So rev-vdW-DF2 missed our pass mark (0.2 eV and 25%, with differences under 50% off and 85% right in sign). Trends between faces are barely tested. No measured case had a halogen, a precursor or a large ligand, or was on Mo or a compound.", "In all 26 whole reactions that were checked against tabulated enthalpies (of metal halides, carbonyls and RuO₄), all four methods put the way from the gaseous precursor to the film too far uphill, by a mean 1.6 to 1.9 eV a molecule (47% to 57% of the mean size). Their spread doesn't show this error, and how it's shared among the steps is unknown.", "A random 75 early fragments were searched again, about three times as hard and from another seed. In rev-vdW-DF2 that found a state over 0.1 eV lower (3% of a mean formation energy) in 6 of them, by at most 0.8 eV. The larger ones among them had had about 50 to 65 starts on PET-MAD, where later ones have 112."], "first_starts_that_became_something_else_on_PET-MAD": {"Zn(hfac)* + C2H5*": 1, "Zn(CF2C(O)CHC(CF3)O)(C2H5)* + F*": 1}, "adsorption_energy_eV": {"reaction": "Zn(C2H5)(hfac)(g) → Zn(C2H5)(hfac)*", "rev-vdW-DF2": -1.12, "r²SCAN+rVV10": -1.6, "optB88-vdW": -1.38, "RPBE": 0.45, "range": "2.05 eV, 180% of their mean size (0.48 eV without RPBE)", "signs": "differ, but only by RPBE's"}, "formation_energy_eV": {"reaction": "Zn(solid) + 7 CH4(g) + 2 H2O(g) + 6 HF(g) → Zn(C2H5)(hfac)* + 16 H2(g)", "rev-vdW-DF2": 10.15, "r²SCAN+rVV10": 10.68, "optB88-vdW": 9.57, "RPBE": 13.3, "range": "3.73 eV, 34% of their mean size (1.11 eV without RPBE)", "signs": "agree"}, "desorption": {"about": "Whole, by detailed balance with an ideal gas, assuming that every collision sticks with no barrier, on 15 sites a nm². It may react sooner. The adsorbate's atoms vibrate harmonically on a rigid slab, with imaginary modes and those under 50 cm⁻¹ raised to that, which understates the entropy of what is loosely bound.", "°C": [200, 300, 400], "rev-vdW-DF2_zero_point_change_on_adsorbing_eV": -0.04, "free_energy_of_adsorption_at_10_Pa_eV": {"rev-vdW-DF2": [0.26, 0.54, 0.82], "r²SCAN+rVV10": [-0.22, 0.06, 0.34], "optB88-vdW": [0.0, 0.28, 0.56]}, "log10_rate_constant_per_s": {"rev-vdW-DF2": [6.4, 8.4, 9.7], "r²SCAN+rVV10": [1.3, 4.2, 6.1], "optB88-vdW": [3.7, 6.1, 7.8], "range": [5.1, 4.2, 3.6]}, "unbound_at_this_structure_or_too_weakly_bound_for_a_rate_in": ["RPBE"]}, "in_rev-vdW-DF2": {"bonded": "Zn to 3 Cu", "bonds_to_the_slab_Å": {"Zn1–Cu(s)": [2.53, 2.71, 2.73]}, "own_bonds_Å": {"Zn1–C2": 2.02, "C2–C5": 1.52, "Zn1–O9": 2.05, "O9–C10": 1.26, "C10–C11": 1.4, "C11–C13": 1.4, "Zn1–O14": 2.07, "C13–O14": 1.26, "C13–C15": 1.55, "C15–F16": 1.36, "C15–F17": 1.35, "C15–F18": 1.36, "C10–C19": 1.55, "C19–F20": 1.36, "C19–F21": 1.34, "C19–F22": 1.36}, "bader_charge_e": -0.24, "bader_charges_e": {"Zn1": 0.82, "C2": -0.25, "C5": 0.03, "O9": -1.12, "C10": 0.84, "C11": -0.05, "C13": 0.85, "O14": -1.12, "C15": 1.75, "F16": -0.64, "F17": -0.64, "F18": -0.62, "C19": 1.75, "F20": -0.64, "F21": -0.64, "F22": -0.62}, "work_function_eV": {"clean": 5.04, "with_it": 5.16}, "d_band_centre_of_the_bonded_atoms_when_clean_eV": -2.45, "largest_move_of_a_slab_atom_Å": 0.05, "wavenumbers_cm-1": "11 23 26 31 34 39 42 46 64 74 79 96 103 109 129 134 177 214 222 227 244 250 295 332 367 442 448 466 486 502 554 561 594 643 696 711 746 783 798 868 918 923 988 1066 1073 1079 1090 1113 1128 1130 1189 1201 1275 1354 1391 1424 1431 1458 1513 1590 2885 2917 2934 2964 2995 3134", "poses_and_their_eV_above_it_on_the_structures_mesh": [["Zn to 3 Cu", 0.0], ["Zn to 2 Cu; O to 1 Cu (×2); C to 1 Cu (×2)", 0.44]], "structure_Å": "Zn1 0.00 0.00 2.22; C2 -0.30 -1.81 3.07; H3 0.36 -1.70 3.95; H4 0.09 -2.65 2.48; C5 -1.76 -2.00 3.46; H6 -2.15 -1.15 4.03; H7 -1.89 -2.91 4.07; H8 -2.41 -2.13 2.57; O9 1.56 1.12 2.95; C10 1.47 2.34 3.29; C11 0.31 3.13 3.38; H12 0.42 4.17 3.66; C13 -0.98 2.58 3.29; O14 -1.32 1.40 2.98; C15 -2.15 3.50 3.72; F16 -1.91 4.80 3.43; F17 -3.30 3.15 3.11; F18 -2.35 3.40 5.06; C19 2.80 2.99 3.73; F20 2.84 4.31 3.42; F21 3.86 2.40 3.16; F22 2.94 2.88 5.07; Cu(s) -0.04 -1.29 0.05; Cu(s) -1.31 0.93 0.01; Cu(s) 1.24 0.93 0.00"}, "run_times": ["a search for a fragment's poses with the learned potential PET-MAD (122 atoms): 1,342 s on 16 vCPUs (Intel Xeon).", "relaxations with a learned potential, and not DFT (122 atoms): 36 s on one shared H100.", "rev-vdW-DF2 relaxation of a slab, 5 runs (100 to 122 atoms): 52 to 973 s each on 16 vCPUs (AMD EPYC, Intel Xeon).", "rev-vdW-DF2 single point on a slab, with a search for lower electronic states, 3 runs (100 to 122 atoms): 39 to 833 s each on 16 vCPUs (AMD EPYC, Intel Xeon).", "r²SCAN+rVV10 single point on a slab, with a search for lower electronic states, 2 runs (100 to 122 atoms): 264 to 284 s each on 16 vCPUs (AMD EPYC).", "optB88-vdW single point on a slab, with a search for lower electronic states, 2 runs (100 to 122 atoms): 194 to 247 s each on 16 vCPUs (Intel Xeon).", "RPBE single point on a slab, with a search for lower electronic states, 2 runs (100 to 122 atoms): 100 to 118 s each on 16 vCPUs (AMD EPYC, Intel Xeon).", "rev-vdW-DF2 force constants of an adsorbate by finite differences in the DFT code, 4 runs (122 atoms): 1,535 to 3,711 s each on 16 vCPUs (AMD EPYC, Intel Xeon)."]}